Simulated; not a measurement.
{"formula": "Y2FeRuO7", "space_group": "Imma", "property": "lattice thermal conductivity", "of": {"temperature_K": 600}, "method": {"name": "the phonons' Boltzmann equation with three-phonon, four-phonon and isotope scattering but none by electrons or spins, and wave-like tunnelling between branches, on forces from r²SCAN+U", "program": "The DFT code, phono3py 4.13 and FourPhonon 1.3, with our own scripts for the force constants", "known_error": "In our tests near 300 K, some in PBEsol, crystals that were too anharmonic for this method or had imaginary modes came out at 0.3 to 4 times the measured value."}, "notes": ["Fe and Ru are ordered here on sites with like surroundings, over which a real sample may mix them at random. The conductivity is the ordered model's. Scattering by disorder is left out, so the disordered alloy's may be several times lower, above all where it mixes unlike masses.", "An element's sites are numbered in the order in which the structure lists them.", "The supercells' electrons are smeared by 0.2 eV, which weakens any anomaly that comes from the Fermi surface.", "Wavevectors q are in the reciprocal axes of the conventional cell.", "The remaining notes are on the crystal's structure and ground state.", "r²SCAN+U can choose the wrong magnetic order, or give one to a crystal that really has none."], "caution": "Some of these results are doubtful; see the notes after them.", "structure": {"cell": {"a": 7.118, "b": 7.208, "c": 10.143}, "sites": [["Y", "4a", 0, 0, 0], ["Y", "4c", 0.25, 0.25, 0.25], ["Fe", "4d", 0.25, 0.25, 0.75], ["Ru", "4b", 0, 0, 0.5], ["O", "4e", 0, 0.25, 0.1264], ["O", "4e", 0, 0.25, 0.4199], ["O", "4e", 0, 0.25, 0.84], ["O", "16j", 0.2019, 0.0368, 0.625]], "relaxed_in": "r²SCAN+U (U = 2.5 eV on Fe)", "starting_structure": "a guess, made by putting other elements into another crystal's structure, and relaxing or resizing it with learned potentials"}, "values": {"conductivity_W_per_m_K": null}, "ground_state": {"method": "r²SCAN+U", "program": "dft", "energy_above_hull_meV_per_atom": 0, "magnetic_order": "ferrimagnetic"}, "notes_on_the_results": {"notes": ["The conductivity isn't settled, since at 600 K the calculated widths of its phonons are on average 10.4% of their frequencies, and we trust this perturbation theory only up to 8%. The fitted force constants give no imaginary phonon.", "The solution itself came to 1.81 W/(m K), as a mean over directions. That and the figures below may be far off, and count as no values. In our tests, crystals that were too anharmonic mostly came out at 0.4 to 0.9 times their measured conductivities, but CuI at 4 times. The force constants were fitted to the forces in 64 randomly displaced supercells, without the long-range forces of Born charges, which need a gap.", "By direction, the solution came to 1.90 W/(m K) along a, 1.79 along b and 1.75 along c.", "The forces are those of the ferrimagnetic state that was calculated, at 0 K. Heat that the spins carry is left out, and so is their scattering of phonons. That scattering would lower the lattice's part, above all where the spins are disordered. In r²SCAN+U the crystal has no gap, or one of under 0.1 eV. Heat that electrons carry, which is most of a good metal's, is left out, and so is their scattering of phonons. In our test, InAs, InSb and black phosphorus, whose calculated gaps are under 0.1 eV, came within 13% of their measured conductivities. Cu, TiC and θ-TaN came within 15% of the lattice's part in published calculations that have that scattering, but W was 4 times as high. Al was about 2 to 3.5 times as high as published even without it. TiN, HfN, TaC and NbC, which were checked for their high values, were 4 to 9 times as high as published lattice parts.", "The heat capacity is 3.27 MJ/(m³ K). In displacements as large as classical thermal motion's, the cubic forces are 21% of the harmonic ones. The strongest bonds set that figure, which says little of a loosely held atom. Over all the modes, most of which carry little heat, the phonons' widths are on average 10.4% of their frequencies. Four-phonon collisions make 20% of the scattering of those that carry the heat.", "Half of the heat is carried by phonons below 58 cm⁻¹, and nine tenths below 355, in a spectrum that reaches 755. Half is carried by free paths of over 10 nm, in modes that hold 0.26% of the heat capacity. Half is carried by phonons that are faster than 3.6 km/s, and half by those that live longer than 2.6 ps. These medians follow whichever modes still carry the heat, so more scattering can raise them.", "By frequency, in steps of 100 cm⁻¹ from zero, the shares of the heat are 72, 12, 5, 3, 2 and 3%, with 3% above 600. By branch, counted from the lowest at each wavevector, the first 6 carry 20, 36, 12, 1, 1 and 5%, and the other 60 together 26%.", "These are the 8 modes with the largest shares of the heat on this mesh of 250 wavevectors, each with its number of equivalent wavevectors, its frequency, speed and lifetime, and their joint share: branch 2 at q = (1/5, 0, 0), ×2, 39 cm⁻¹, 3.8 km/s, 20 ps, 7.5%; branch 2 at q = (0, 1/5, 0), ×2, 38 cm⁻¹, 3.8 km/s, 19 ps, 6.8%; branch 3 at q = (0, 0, 1/5), ×2, 49 cm⁻¹, 7.2 km/s, 6.4 ps, 5.1%; branch 2 at q = (0, 1/5, 1/5), ×4, 46 cm⁻¹, 3.6 km/s, 9.3 ps, 5.0%; branch 2 at q = (1/5, 0, 1/5), ×4, 45 cm⁻¹, 3.6 km/s, 7.8 ps, 4.1%; branch 1 at q = (0, 1/5, 1/5), ×4, 45 cm⁻¹, 3.6 km/s, 6.3 ps, 3.2%; branch 3 at q = (0, 1/5, 0), ×2, 67 cm⁻¹, 6.8 km/s, 2.5 ps, 3.0%; branch 1 at q = (1/5, 0, 1/5), ×4, 44 cm⁻¹, 3.5 km/s, 5.8 ps, 2.9%. The modes nearest Γ also stand for the longer waves that the mesh misses, so their shares, and those of the lowest frequencies, depend on the mesh. The four-phonon rates are sampled at random, so the lifetime and share of a mode that is scattered mostly that way can be far off.", "It would be 21% higher without four-phonon scattering, the same with one isotope of each element, and the same by relaxation times. Tunnelling between modes gives 43% of it, or 0.77 W/(m K), which is left out of the shares of the heat above. Our own correction for the longest sound waves, which phono3py's mesh samples poorly, gives 12% of the conductivity. In grains of 100 nm, whose walls scatter every phonon, it is 1.62 W/(m K), or 90% as much. That includes 0.77 W/(m K) of tunnelling, which was calculated again with the walls' scattering added to the modes' widths. Of the heat in those grains, tunnelling aside, half is carried below 68 cm⁻¹ and nine tenths below 402, and the lowest three branches carry 61%. With tunnelling, the conductivity within such a grain is 1.69 W/(m K) along a, 1.59 along b and 1.59 along c. Tunnelling isn't calculated again for the mean values without four-phonon scattering and with one isotope of each element, but is held at 0.77 W/(m K).", "By the fitted force constants, the lowest optical mode at Γ is 73 cm⁻¹, with 98% of its kinetic energy on Y (75% on Y1 and 23% on Y2); and the lowest mode of the waves that double the cell, at q = (0, 1/2, 1/2), is 75 cm⁻¹, with 99% of its kinetic energy on Y (70% on Y2 and 29% on Y1). A mode can be low because its atoms are heavy, so these shares needn't show which atom is held most loosely.", "At 600 K its phonons are strongly damped. Heat then also shifts their frequencies, which is left out, and can change the value by a third or more.", "A separate calculation of its harmonic spectrum, by frozen waves, found no imaginary mode at its own wavevectors.", "The remaining notes are on the crystal's structure and ground state.", "The crystal comes out as a metal with its U, which suits insulators: a U favours moments, and an order of charges or orbitals that would open a gap can be missed.", "The ground state leaves out spin–orbit coupling, which is strong on Ru, and can change or remove the moments, and with them the order and any gap."]}, "run_times": {"this_property": ["Drawing of randomly displaced supercells: 2 s on 4 vCPUs (AMD EPYC).", "r²SCAN+U single point, 68 runs (spin-polarised): from 63 s (88 atoms, 16 k-points) to 8.7 min (110 atoms, 36 k-points) on 16 vCPUs, summing to 3.7 h.", "phono3py and FourPhonon, phonon Boltzmann transport with three-phonon scattering and randomly sampled four-phonon processes, after a fit of force constants to given forces (22 atoms, 250 three-phonon q-points): 4.5 min on 16 vCPUs (AMD EPYC).", "Together these used 61 vCPU-hours."]}}